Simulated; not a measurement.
{"formula": "TlAgCd2F8", "space_group": "Pmmm", "property": "electric field gradients and quadrupole couplings", "method": {"name": "r²SCAN", "program": "dft", "known_error": "In our tests on 74 crystals, 83 quadrupole couplings of various elements lay typically 10% from the measured ones, and within 25% four times in five, though small ones can be far off."}, "notes": ["The gradients are for atoms at rest. Vzz is the tensor's principal value of largest size. A site's number counts its element's sites in the structure's order.", "Spin–orbit coupling is left out, which can move the gradients at and beside Tl. In our tests it moved some heavy elements' by next to nothing, and Bi's in Bi₂Se₃ by over half.", "We haven't compared a gradient at Tl with measurement, so the known error doesn't cover it.", "The remaining notes are on the crystal's structure and ground state.", "r²SCAN puts Cu's and Ag's filled d levels too high, so such a compound's gap is typically 1 to 2 eV too narrow, and can close."], "caution": "Some of these results are doubtful; see the notes after them.", "values": {"sites": {"Tl": {"Vzz_1e21_V_per_m2": 15.3, "asymmetry": 0.16}, "Ag": {"Vzz_1e21_V_per_m2": -2.24, "asymmetry": 0.55, "Vzz_axis": "along a"}, "Cd": {"Vzz_1e21_V_per_m2": -2.97, "asymmetry": 0.71}, "F1": {"Vzz_1e21_V_per_m2": -2.48, "asymmetry": 0.55}, "F2": {"Vzz_1e21_V_per_m2": 3.51, "asymmetry": 0.11}, "F3": {"Vzz_1e21_V_per_m2": 7.58, "asymmetry": 0.55}}}, "structure": {"cell": {"a": 3.929, "b": 5.442, "c": 7.641}, "sites": [["Tl", "1a", 0, 0, 0], ["Ag", "1c", 0, 0, 0.5], ["Cd", "2t", 0.5, 0.5, 0.2594], ["F", "2o", 0.5, 0.2421, 0], ["F", "2p", 0.5, 0.2629, 0.5], ["F", "4u", 0, 0.2591, 0.2233]], "relaxed_in": "r²SCAN", "starting_structure": "a calculated one from the Alexandria database"}, "ground_state": {"method": "r²SCAN", "program": "dft", "energy_above_hull_meV_per_atom": 30, "magnetic_order": "none"}, "notes_on_the_results": {"notes": ["At Ag, a coarser mesh of k-points changes the gradient by 11%.", "By Löwdin's projections, Ag's d orbitals hold 9.94 electrons, and dxy + dx²−y² − (dxz + dyz)/2 − dz² is +0.03, with z along the axis of Vzz. These counts move charge from anions to cations, so they compare only between sites with like neighbours, and to about 0.03 electron. A positive imbalance makes Vzz more positive, but uneven p orbitals, which aren't counted, often outweigh it.", "At Tl, Cd, F1, F2 and F3, a coarser mesh of k-points may change the gradient by up to a quarter, or by 0.04 × 10²¹ V/m² where it is small."]}, "run_times": {"this_property": ["r²SCAN single point with electric field gradients (12 atoms, 1,120 k-points): 21 s on 16 vCPUs (Intel Xeon).", "r²SCAN single point with electric field gradients (12 atoms, 540 k-points): 39 s on 4 vCPUs (Intel Xeon).", "r²SCAN single point (12 atoms, 540 k-points): 52 s on 4 vCPUs (Intel Xeon).", "Together these used 12 vCPU-minutes."]}}